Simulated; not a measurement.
{"formula": "Ni6AuZnN2", "space_group": "Fm-3m", "property": "Mössbauer parameters", "of": {"nucleus": "197Au"}, "method": {"name": "r²SCAN", "program": "dft", "known_error": "In our tests on ten salts, and no alloy, its splittings missed the measured ones by 0.4 mm/s on average, and by as much where they were small."}, "notes": ["The parameters are for atoms at rest. They are calculated with harder PAW data than usual. Velocities are for the γ ray of 77.3 keV.", "The hyperfine field rests on the calculated magnetic order, leaves out its orbital and dipolar parts, which can be as large, and isn't given as a value. It has hardly been tested at this nucleus, and may be several times off.", "The values leave out spin–orbit coupling."], "caution": "The crystal's structure or ground state is in some doubt; see the notes after the results.", "structure": {"cell": {"a": 7.528}, "sites": [["Ni", "24d", 0, 0.25, 0.25], ["Au", "4a", 0, 0, 0], ["Zn", "4b", 0.5, 0.5, 0.5], ["N", "8c", 0.25, 0.25, 0.25]], "relaxed_in": "r²SCAN", "starting_structure": "a calculated one, made by putting other elements into a structure from the Materials Project or the Crystallography Open Database and relaxing it with the learned potential PET-OMat"}, "values": {"sites": {"Au": {"isomer_shift_mm_per_s": null, "quadrupole_splitting_mm_per_s": 0, "contact_hyperfine_field_T": null}}}, "ground_state": {"method": "r²SCAN", "program": "dft", "energy_above_hull_meV_per_atom": 4, "magnetic_order": "ferromagnetic", "kind_of_order_is_decided_in_this_method": false}, "notes_on_the_results": {"notes": ["At Au the isomer shift comes out as +1.80 mm/s.", "At Au the calculation gives a contact hyperfine field of −4.0 T, counted as positive along the crystal's net spin moment.", "By Löwdin's projections, Au's d orbitals hold 9.75 electrons. These counts move charge from anions to cations, so they compare only between sites with like neighbours, and to about 0.03 electron.", "The isomer shift is against a source in Pt, from the density at the nucleus by a straight line that is fitted to the measured shifts of 12 sites. It misses those by nearly a fifth of their range, so the shift isn't given as a value.", "The remaining notes are on the crystal's structure and ground state.", "The magnetic order is undecided, since the lowest states are too close to rank with confidence. DFT often gives a metal weak moments that the real one lacks, so this one's may not be real."]}, "run_times": {"this_property": ["r²SCAN single point with electric field gradients (10 atoms, 16×16×16 k-mesh, spin-polarised, 800 eV cutoff): 97 s on 16 vCPUs (AMD EPYC).", "r²SCAN single point with electric field gradients (10 atoms, 12×12×12 k-mesh, spin-polarised, 800 eV cutoff): 3.4 min on 4 vCPUs (AMD EPYC).", "r²SCAN single point (10 atoms, 1,024 k-points, spin-polarised): 61 s on 4 vCPUs (AMD EPYC).", "Together these used 43 vCPU-minutes."]}}